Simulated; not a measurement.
{"formula": "Sc2MgS", "space_group": "R-3m", "property": "orbital make-up of the electronic states", "method": {"name": "r²SCAN, with Löwdin's projections of the states", "program": "our DFT code", "known_error": "In our tests on 61 crystals, our DFT code and VASP agreed within 0.05 eV on a centre and 1 point on a share nine times in ten, but another choice of orbitals often changes a share by 10 to 60% of itself, and typically moves a centre by 0.1 eV, or by 0.3 for an early metal's d and 0.7 for a metal's p."}, "notes": ["Our DFT code projects the states on free atoms' orbitals, made orthogonal by Löwdin's method, and our own script averages over energy, so counts and shares are approximate.", "A shell's centre is the mean energy of the middle 80% of its filled states, over all its element's atoms, and its marks are the means around their 10% and 90% points. Its count includes its share of the bonds, so a formally empty shell has one too.", "Energies are from the Fermi level, and states are counted down to −17 eV. A shell may have gaps between its marks, so its centre is a mean and needn't be a level. Weight in a distant band can pull a mark far out, and the centre too.", "Densities of states are of both spins, and are converged to about 5%, except beside narrow peaks and in dips. Those at the Fermi level are averaged over about 0.1 eV, so beside a steep edge they take in its tail.", "The rest of the states lies in shells that aren't named, such as most elements' outer s, or in no orbital, as between the atoms. Most metals' empty p shells aren't projected on, so their neighbours' counts and shares take in part of that weight.", "The d shell of Sc is wide enough to take in part of the neighbours' states, so its weight in the filled states and at the Fermi level can be too high."], "values": {"filled_shells": {"Sc 3d": {"electrons_per_atom": 2.1, "centre_eV": -1.94, "lower_mark_eV": -7.0, "upper_mark_eV": -0.2}, "S 3p": {"electrons_per_atom": 4.7, "centre_eV": -5.45, "lower_mark_eV": -6.6, "upper_mark_eV": -4.2}}, "states_at_the_fermi_level_per_eV_per_atom": 0.7, "mean_states_per_eV_per_atom_in_ranges_from_the_fermi_level": {"−1.5 to 0 eV": 0.65, "−0.3 to 0 eV": 0.59, "0 to 0.3 eV": 0.7, "0 to 1.5 eV": 0.79}, "shares_at_the_fermi_level_percent": {"Sc 3d": 73, "S 3p": 3, "the rest": 24}, "states_at_the_fermi_level_per_eV_per_atom_of_its_element": {"Sc 3d": 1.02, "S 3p": 0.094}}, "structure": {"cell": {"a": 3.52, "c": 24.052}, "sites": [["Sc", "6c", 0, 0, 0.2293], ["Mg", "3a", 0, 0, 0], ["S", "3b", 0, 0, 0.5]], "relaxed_in": "r²SCAN", "starting_structure": "a calculated one from the Alexandria database"}, "ground_state": {"method": "r²SCAN", "program": "our DFT code", "energy_above_hull_meV_per_atom": 37, "magnetic_order": "none"}, "notes_on_the_results": {"notes": ["Within 1.5 eV of the Fermi level the density of states, per eV and atom and averaged over about 0.1 eV, is highest (1.85) at the upper end of that range. Within 1.5 eV of the Fermi level it is lowest (0.28) at the lower end of that range."]}, "run_times": {"this_property": ["Our DFT code, r²SCAN single point with density of states (4 atoms, 12×12×12 k-mesh, 22×22×22 k-mesh for the density of states): 13 s on 16 vCPUs (AMD EPYC)."]}}